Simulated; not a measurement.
{"formula": "C12H8N2O6S", "space_group": "P2_1", "property": "Bader charges", "method": {"name": "r²SCAN+rVV10, with Bader's analysis of the density", "program": "our DFT code", "known_error": "In our tests on over 100 crystals, our DFT code's and VASP's mean charges of an element differed by 0.01 e in the median, and by about 0.3 e at most, in perchlorates, where our DFT code's match a calculation with all the electrons."}, "notes": ["Sites are numbered by element in the order of the structure's list, and are given only where an element's atoms differ by 0.05 e or more.", "A Bader charge is not an oxidation state: in a salt it's usually smaller, and in an alloy it also counts how the atoms share the space.", "Our own script averages the atoms' charges, and gives any maximum of the density on a bond between two like atoms of a non-metal or metalloid to those atoms.", "The remaining notes are on the crystal's structure and ground state.", "In a crystal of molecules, the gap in r²SCAN+rVV10 was typically 35 to 45% narrower than by G₀W₀ in our tests."], "caution": "The crystal's structure or ground state is in some doubt; see the notes after the results.", "structure": {"cell": {"a": 10.514, "b": 5.308, "c": 11.116, "beta": 106.13}, "sites": [["C", "2a", 0.0203, 0, 0.271], ["C", "2a", 0.0183, 0.3671, 0.6372], ["C", "2a", 0.0457, 0.7162, 0.7844], ["C", "2a", 0.1272, 0.4509, 0.6011], ["C", "2a", 0.1531, 0.8002, 0.7455], ["C", "2a", 0.1939, 0.6675, 0.6547], ["C", "2a", 0.2185, 0.2198, 0.0731], ["C", "2a", 0.2495, 0.1113, 0.1916], ["C", "2a", 0.2949, 0.4136, 0.0468], ["C", "2a", 0.3637, 0.1903, 0.2814], ["C", "2a", 0.4063, 0.4877, 0.1392], ["C", "2a", 0.4453, 0.3749, 0.2559], ["H", "2a", 0.0353, 0.6998, 0.4032], ["H", "2a", 0.015, 0.8154, 0.8568], ["H", "2a", 0.1322, 0.155, 0.002], ["H", "2a", 0.16, 0.3475, 0.531], ["H", "2a", 0.2061, 0.9683, 0.7868], ["H", "2a", 0.2774, 0.7327, 0.6242], ["H", "2a", 0.2691, 0.5051, 0.9563], ["H", "2a", 0.4683, 0.9387, 0.6726], ["O", "2a", 0.0786, 0.7742, 0.0867], ["O", "2a", 0.2181, 0.6816, 0.3014], ["O", "2a", 0.3166, 0.0743, 0.4641], ["O", "2a", 0.4062, 0.2368, 0.8146], ["O", "2a", 0.43, 0.8377, 0.0259], ["O", "2a", 0.5193, 1.0408, 0.4541], ["N", "2a", 0.4022, 0.0916, 0.4096], ["N", "2a", 0.4831, 0.7023, 0.1148], ["S", "2a", 0.143, 0.8607, 0.2123]], "relaxed_in": "r²SCAN+rVV10", "starting_structure": "a measured one from the Crystallography Open Database"}, "values": {"mean_charges_e": {"C": 0.02, "H": 0.12, "O": -0.77, "N": 0.4, "S": 2.66}, "charges_of_unlike_sites_e": {"C1": -0.23, "C2": -0.01, "C3": -0.02, "C4": -0.02, "C5": -0.02, "C6": -0.02, "C7": 0.04, "C8": -0.16, "C9": 0.06, "C10": 0.27, "C11": 0.24, "C12": 0.09, "H1": 0.1, "H2": 0.1, "H3": 0.15, "H4": 0.09, "H5": 0.08, "H6": 0.08, "H7": 0.14, "H8": 0.17, "O1": -1.37, "O2": -1.37, "O3": -0.46, "O4": -0.47, "O5": -0.48, "O6": -0.46}, "mean_basin_volumes_Å3": {"C": 10.7, "H": 5.9, "O": 16.8, "N": 6.7, "S": 6.8}}, "ground_state": {"method": "r²SCAN+rVV10", "program": "our DFT code", "energy_above_hull_meV_per_atom": 492, "magnetic_order": "none"}, "notes_on_the_results": {"notes": ["The remaining notes are on the crystal's structure and ground state.", "The crystal's relaxation moved far from the starting structure.", "Its volume ends 7% smaller than in the measured structure from which it began. The calculation leaves out thermal and zero-point expansion."]}, "run_times": {"this_property": ["Our DFT code, r²SCAN+rVV10 single point with Bader charges (58 atoms, 72 k-points): 54 s on 16 vCPUs (Intel Xeon)."]}}